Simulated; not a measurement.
{"formula": "NiPd4AlAs", "space_group": "P4/mmm", "property": "optical response and colour of a metal", "method": {"name": "r²SCAN", "program": "dft", "known_error": "In our tests on 21 metals, its reflectance near 633 nm missed the measured one by 4 percentage points in the median, but by 19 to 28 in copper, TiN and AuAl₂, and in an earlier test by 38 in VN."}, "notes": ["The spectrum is that of independent particles, without local fields or spin–orbit coupling. The free electrons' damping isn't calculated, but taken as 0.1 eV. The transitions between bands are smeared by 0.1 eV, and their lifetimes, which would smooth peaks and dips, are left out.", "A reflectance is a flat surface's at normal incidence, and the colour is that of its mirror reflection in daylight. They and ε are means over polarisations. The film is free-standing and has that mean ε, and the sunlight is AM1.5G. The sphere is far smaller than the wavelength, and a value for a range is a mean over photon energy.", "The lowest plasmon is taken as the first energy at which ε₁ rises through zero with an ε₂ under 2, or under 5 if that zero is sharp. The strongest peak of energy loss can lie far higher. Over 8 eV ε₁ often grazes zero, so the plasmon can be many eV wide, and another zero could have counted. Its energy hasn't been tested against measurement."], "structure": {"cell": {"a": 3.934, "c": 6.65}, "sites": [["Ni", "1a", 0, 0, 0], ["Pd", "4i", 0, 0.5, 0.2618], ["Al", "1c", 0.5, 0.5, 0], ["As", "1b", 0, 0, 0.5]], "relaxed_in": "r²SCAN", "starting_structure": "a calculated one from the Open Quantum Materials Database"}, "values": {"unscreened_plasma_energy_of_free_electrons_eV": 3.12, "least_unscreened_plasma_energy_over_polarisations_eV": 2.94, "polarisation_of_plasmon_and_onset": "along c", "lowest_plasmon_eV": 15.95, "interband_onset_eV": null, "reflectance_percent": {"450 nm": 55, "550 nm": 64, "633 nm": 65, "650 nm": 67}, "permittivity_at_633_nm": {"ε1": -11, "ε2": 21}, "interband_ε2": {"0.5 eV": 18, "0.75 eV": 42, "1 eV": 63, "1.25 eV": 83, "1.5 eV": 45, "2 eV": 21, "3 eV": 11, "5 eV": 5.8}, "plasmonic_quality_−ε1/ε2_at_633_nm": 0.52, "colour_CIELAB": {"L*": 83, "a*": -1, "b*": 7, "C*": 8}, "sunlight_absorbed_by_an_opaque_piece_percent": 35, "daylight_through_a_10_nm_film_percent": 23, "width_of_hyperbolic_range_eV": 0.0, "absorption_of_a_small_sphere_in_water_um2_per_um3": {"400 to 700 nm": 17, "700 to 1350 nm": 2.6}, "mean_interband_ε2_from_800_to_2500_nm": 54}, "ground_state": {"method": "r²SCAN", "program": "dft", "energy_above_hull_meV_per_atom": 35, "magnetic_order": "none"}, "notes_on_the_results": {"notes": ["The free electrons' plasma energy is 3.12 eV (2.9 across c and 3.5 along c). The plasmon is given for light polarised along c, where the crystal conducts best. That polarisation's ε₁ first rises through zero at 0.39 eV, but with an ε₂ of 34 that is too damped to count as a plasmon. The lowest zero that is sharp, or has little loss, is the plasmon at 15.95 eV.", "Up to 8 eV, the mean ε₂ of the transitions between bands has local peaks of 82 at 1.2 eV and 5.3 at 6.5 eV. For light polarised along c, the ε₂ of the transitions between bands is already over 1 at 0.3 eV, the lowest energy that is looked at, so no onset is given. A clear window, in which it stays under 1 just above the plasmon, is looked for only where the plasmon lies under 5 eV.", "At 633 nm, depending on the polarisation, it reflects 63% across c and 71% along c, a contrast of 8 points.", "The absorption of a small sphere of it in water has no strong, clear peak between 0.5 and 5 eV, but rises to 67 μm² per μm³ by 5 eV. The sphere's plasmon needs ε₁ near −3.5 and a small ε₂.", "From 6.51 eV to 8 eV, the highest that is looked at, ε₁ is negative for one polarisation and positive for another, and that is the widest of several such stretches. But to count as hyperbolic it has to be larger in size than ε₂ in both, and no such range is 0.05 eV wide. Within that stretch it comes nearest at 7.08 eV, where ε is 0.68 + 4.6i across c and −0.91 + 5.2i along c."]}, "run_times": {"this_property": ["r²SCAN single point with independent-particle optics (7 atoms, 576 k-points, 112 bands, k·p interpolation between the k-points): 66 s on 4 vCPUs (AMD EPYC)."]}}